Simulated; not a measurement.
{"film": "amorphous In–Ga–Zn oxide (In:Ga:Zn = 1:1:2)", "defect": "an added H₂ molecule", "series": "H₂ molecules in amorphous In–Ga–Zn oxide (In:Ga:Zn = 1:1:2), from site to site", "method": "Plane-wave PAW DFT in our DFT code, at the one k-point (¼, ¼, ¼) and at the film's own fixed lattice. r²SCAN found the structures, with the middle of a smooth cutoff at 330 eV in the searches and then at 540 eV. HSE06, DD-PBE0 and HISS are single points at those structures, at 510 eV. DD-PBE0 has 1/ε∞ = 0.28 of exact exchange, by the film's calculated ε∞, and HISS is a double range-separated hybrid. An even number of electrons was relaxed without spin, and then tested for a lower magnetic state in r²SCAN, but in the hybrids only at saddles with a narrow gap. \"HSE06, relaxed\" is no single point, but has each structure converged again in HSE06. At each charge DFT relaxed starting structures about the site, and for a full shell that stayed there a learned potential proposed more. The lowest form at the site was taken, which needn't be the lowest in the cell. Where hops were searched, it then settled, step by step, into any lower minimum that it reaches with its electrons kept, either over less than 0.2 eV or, if that minimum is no hop away, by a way no higher than its lowest hop. Values are for the settled form unless they say otherwise. Only intact H₂ was searched, and a split pair may lie lower. Its turning is treated as a harmonic vibration, which is crude in a wide void. A formation energy has the Fermi level at the conduction edge, counts O from ½O₂ and H from ½H₂ at rest, and has Kumagai and Oba's correction for a charge's images. A level (q/q′) is the Fermi level at which those charges tie. Levels are counted from the same method's conduction edge in the perfect cell, with its atoms at rest, so a negative one is in the gap and a positive one in the band. That edge is at Γ, from a 2×2×2 mesh. Electrons that spread over more than a quarter of the atoms are the band's, and give no value. Atoms' shares and charges, lengths and harmonic wavenumbers are r²SCAN's. A free energy adds the ideal gas and three modes for each atom that comes or goes, and no other change in the film's vibrations or edges. To see whether the glass itself had relaxed, each full shell's form was undone, with any missing O put back in the best of up to 25 holes. A form one hop away wasn't, and may include such a gain. It's the end of one of the lowest few hops, and others may end lower. In, Ga and Zn count as bonded to O within 2.65, 2.35 and 2.5 Å, and to H within 2.45, 2.2 and 2.25. A bond to O is broken or made if it passes that by 0.15 Å on both sides. Coordinates are in Å from the O, the vacant site, the H or the middle of two H.", "film's_making": "The film is modelled by 8 cubic, periodic and stoichiometric cells of 162 atoms, with no surface and no hydrogen of their own. A learned potential cooled each from a melt, at 30 K/ps from 1,900 to 700 K, at no pressure. Most compositions were cooled more slowly, but those like this one then tend to crystallise. r²SCAN relaxed the cells to zero pressure, though a cube keeps a shear stress of about 1 GPa, and aged them: it put a vacancy (neutral, and +2) or a proton at each O, or a hydride beside each metal atom, relaxed, undid that and relaxed again, and kept any form that was over 0.04 eV lower with no O–O or metal–metal bond. A wider search can still find lower ones. A sputtered or ALD film isn't made so, and its structure may differ.", "known_errors": "At 34 sites r²SCAN's search was repeated with twice the effort and another seed. Of their 60 forms, 49 kept their energy within 0.05 eV. Seven came out lower, by up to 0.4 eV (about 30% of r²SCAN's gap), and four higher, by up to 0.75. Forms in five compositions were relaxed again in cells eight times as large, in r²SCAN at the lower cutoff and with no new search. Some bare vacancies then gave their electrons to the band, and fell by 0.4 to 1.5 eV (30% of r²SCAN's gap or more), so the small cell can hold forms that a film wouldn't. They were all three neutral ones whose filled level lay within 0.3 eV of the conduction edge, three of 13 from there to 0.7, and seven of nine at +1 within 0.6, but none of 13 deeper forms. With electrons kept at the defect, 39 levels moved by 0.05 eV (root mean square; 4% of that gap), and 81 formation energies by 0.06, but 20 others, in which more than five atoms move over 0.5 Å, by 0.18 (15%). At the same structures, 16 r²SCAN levels differed in VASP by 0.04 eV, and 40 formation energies by 0.07 (root mean squares; 3 and 5% of the gap). From each method's conduction edge, 29 levels lay on average 0.57 eV higher in r²SCAN than in the RPA with G₀W₀'s edge, and 0.40 higher in HSE06 (19 and 14% of G₀W₀'s gap). DD-PBE0's and HISS's differed from the RPA's by 2 and 5% of it (root mean squares), though their gaps are 17% wider.", "lab_check": "We found no measured energy of H₂ in such a film, so that is unchecked. In crystalline ZnO, r²SCAN's harmonic H–H stretch was 1.4% under the one that measured lines imply.", "cell": {"atoms": "In18 Ga18 Zn36 O90", "side_Å": 12.73, "film's_density_g/cm³": 5.67}, "site": "cell 8, site 100, an O that was chosen beside its cell's widest void", "cell's_gap_eV": {"r²SCAN": 1.32, "HSE06": 2.43, "DD-PBE0": 3.41, "HISS": 3.34, "HSE06, relaxed": 2.46}, "charges": [{"charge": "0", "starting_structures": "33, of which 4 went to another place or bonding", "hydrogen_is": "H₂", "hydrogen": [{"nearest_O_Å": 2.166, "other_H_Å": 0.748, "Bader_charge_e": 0.02}, {"nearest_O_Å": 2.137, "its_metals": "Zn at 2.17 Å (4 O)", "other_H_Å": 0.748, "Bader_charge_e": -0.04}], "from_the_chosen_site_Å": 2.26, "film's_change": {"furthest_move": "O by 0.09 Å"}, "atoms_within_3.5_Å_xyz": "H -0.35 -0.01 0.13; H 0.35 0.01 -0.13; O -0.95 -1.27 1.78; Zn 1.09 1.07 -1.86; O 2.38 0.60 -0.43; Zn -0.98 -1.24 -1.96; O -2.46 -0.31 -0.99; Ga 0.74 -0.86 2.49; O 0.94 0.95 2.40; O -0.57 2.29 -1.54; Ga -2.20 1.56 -0.86; O 1.68 -1.98 1.38; O -0.56 -2.81 -0.96; O 0.40 -0.42 -2.99; O -2.29 1.77 1.01; Ga -1.00 -2.79 0.82; In 2.42 1.99 1.28", "H's_wavenumbers_cm⁻¹": [4264, 724, 551, 451, 422, 231], "formation_energy_eV": {"r²SCAN": 0.33, "HSE06": 0.44, "DD-PBE0": 0.42, "HISS": 0.37, "HSE06, relaxed": 0.44}, "to_add_for_a_free_energy_eV": {"for its H, against 0.05 bar of H₂": {"100 °C": 0.61, "250 °C": 0.83, "400 °C": 1.03}}}], "note_on_the_runs": "A run of rough relaxations has up to four, with the time of all and the steps of the longest.", "run_times": ["rough r²SCAN relaxations of a search, in our DFT code, 11 runs (162 to 164 atoms): 45 to 377 s each on 8 vCPUs (AMD EPYC, Intel Xeon).", "relaxations with a learned potential, and not DFT (164 atoms): 4 s on one shared H100.", "r²SCAN relaxation and single point, in our DFT code, 2 runs (162 to 164 atoms): 240 to 287 s each on 8 vCPUs (AMD EPYC).", "single points in HSE06, DD-PBE0, HISS, with the search for lower states, in our DFT code, 2 runs (162 to 164 atoms): 41 to 54 s each on one H200.", "HSE06 relaxation and single point, in our DFT code, 2 runs (162 to 164 atoms): 23 to 31 s each on one H200.", "r²SCAN force constants by finite differences, in our DFT code (164 atoms): 389 s on 8 vCPUs (AMD EPYC).", "the molecule H₂ in each method, in our DFT code (2 atoms): 43 s on one H200.", "single points in r²SCAN, HSE06, DD-PBE0, HISS, with the search for lower states, in our DFT code (162 atoms): 154 s on one H200.", "single points in HSE06, with the search for lower states, in our DFT code (162 atoms): 38 s on one H200."]}